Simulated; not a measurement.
{"formula": "Co6Ge2P", "space_group": "P-62m", "property": "relaxed structure and formation energy", "method": {"name": "r²SCAN", "program": "dft", "known_error": "On magnetic metals in our tests, it missed measured formation enthalpies by 0.08 eV per atom and volumes by 2% on average. Its competing phases and elements may have used any of our builds. Put on one zero, their energies agreed within 0.13 meV per atom in nine of ten, but about one magnetic run in fifty ended in another state."}, "notes": ["A learned potential took the relaxation's first steps, and DFT finished it. No distortion of lower symmetry was looked for, except any that an order of spins or orbitals brings, so the crystal may be unstable against one.", "The hull is built from a list of measured and predicted phases of these elements, in the same method. Most of those were relaxed by a learned potential and then loosely by DFT, which in a few left the potential's cell as it was.", "In our tests the cohesive energies of 22 transition metals missed by 0.4 eV per atom on average, and a compound carries its elements' errors in proportion.", "The states at the Fermi level are averaged over about 0.1 eV.", "A label such as Co1 counts that element's sites, in the structure's order.", "Our list of phases has no other structure of this formula, so none was compared.", "r²SCAN puts the magnetic metals Cr, Fe and Co too low in energy beside many of their compounds, so one that has been made can seem unstable, most of all where that element is among its competing phases. In our tests, the formation energies of CoSb, Co₂P, Zr₂Co, HfCo₂, FeGe, FeSi and Cr₃Si lay about 0.1 to 0.2 eV per atom above measured ones, but those of Pt's alloys with Cr or Fe (CrPt₃, FePt, FePt₃ and Fe₃Pt) lay about as far below.", "r²SCAN can give a metal moments that are too large, or that the real one lacks, and can choose the wrong order."], "caution": "Some of these results are doubtful; see the notes after them.", "structure": {"cell": {"a": 5.932, "c": 3.383}, "sites": [["Co", "3f", 0.2434, 0, 0], ["Co", "3g", 0.6085, 0, 0.5], ["Ge", "2c", "1/3", "2/3", 0], ["P", "1b", 0, 0, 0.5]], "relaxed_in": "r²SCAN", "before_relaxation": {"source": "a guess, made by putting other elements into another crystal's structure, and relaxing or resizing it with learned potentials", "space_group": "P-62m", "cell": {"a": 5.952, "c": 3.368}, "sites": [["Co", "3f", 0.2424, 0, 0], ["Co", "3g", 0.6075, 0, 0.5], ["Ge", "2c", "1/3", "2/3", 0], ["P", "1b", 0, 0, 0.5]]}}, "values": {"formation_energy_eV_per_atom": -0.117, "energy_above_hull_meV_per_atom": 81, "cohesive_energy_eV_per_atom": 4.51, "band_gap_eV": 0.0, "states_at_fermi_level_per_eV_per_atom": 0.31, "unenhanced_sommerfeld_coefficient_mJ_per_K2_per_mol_of_atoms": 0.74, "density_g_per_cm3": 8.53, "volume_Å3_per_atom": 11.46, "magnetic_order": "ferromagnetic", "kind_of_order_is_decided_in_this_method": true, "net_moment_μB_per_formula_unit": 5.5, "dimensions_of_bonding": 3, "is_polar": false, "nearest_neighbours_Å": {"Co–P": 2.22, "Co–Ge": 2.29}, "neighbours": {"Co1": "2 P at 2.22 Å, 2 Ge at 2.29 Å and 8 Co (2 at 2.50, 4 at 2.64 and 2 at 2.75 Å)", "Co2": "1 P at 2.32 Å, 4 Ge at 2.49 Å and 6 Co (4 at 2.64 and 2 at 2.75 Å)", "Ge": "9 Co (3 at 2.29 and 6 at 2.49 Å) [tricapped trigonal prism]", "P": "9 Co (6 at 2.22 and 3 at 2.32 Å) [PCo₉ tricapped trigonal prism]"}, "shortest_distances_of_other_pairs_Å": {"Ge–Ge": 3.38}, "lowest_mixture_of_other_formulas": [{"formula": "CoGe", "space_group": "Pnma", "share_of_atoms": 0.444, "formation_energy_eV_per_atom": -0.104, "structure_is_by_analogy": true}, {"formula": "Co2P", "space_group": "Fm-3m", "share_of_atoms": 0.333, "formation_energy_eV_per_atom": -0.455, "structure_is_by_analogy": true}, {"formula": "Co", "share_of_atoms": 0.222}], "energy_above_that_mixture_meV_per_atom": 81}, "notes_on_the_results": {"notes": ["The formation energy is relative to ferromagnetic fcc Co (lower in r²SCAN than its usual form), diamond Ge and black P (measured enthalpies usually start from red P or else from white P, which lies higher).", "The Co₂P in the mixture lies 50 meV per atom below a measured form, which is in space group Pnma (COD 9009202).", "The relaxed crystal is itself among the listed phases, one built by analogy with a form of Ni₆Ge₂P.", "A distortion to a lower symmetry strains the crystal by up to 0.5% and shifts atoms by up to 0.03 Å, which is averaged out in the structure that is given."]}, "run_times": {"relaxation_and_ground_state": ["The learned potential PET-OMat, first guess at the structure, which DFT may not use (9 atoms): 8 s on 4 vCPUs (AMD EPYC).", "r²SCAN single point, 7 runs (9 atoms): from 12 s (588 k-points, light settings) to 87 s (588 k-points, spin-polarised, light settings) on 4 vCPUs (AMD EPYC), summing to 3.6 min.", "r²SCAN single point, 7 runs (18 atoms, spin-polarised): from 16 s (294 k-points, light settings) to 47 s (288 k-points, light settings) on 16 vCPUs (AMD EPYC), summing to 4.1 min.", "r²SCAN relaxation, 6 runs (spin-polarised): from 16 s (9 atoms, 539 k-points, 6 steps) to 1.9 min (18 atoms, 210 k-points, 12 steps) on 16 vCPUs (AMD EPYC), summing to 4.3 min.", "r²SCAN single point (9 atoms, 588 k-points, spin-polarised, light settings): 2.5 min on 4 vCPUs (AMD EPYC).", "r²SCAN single point with band energies (9 atoms, 960 k-points, bands at 325 k-points, spin-polarised): 47 s on 16 vCPUs (AMD EPYC).", "Together these used 2.9 vCPU-hours."]}}